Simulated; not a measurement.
{"material": "Cr₂AlC on β-Ga₂O₃(100)", "family": "contacts to zinc oxide and gallium oxide", "design": {"semiconductor": "beta-Ga2O3", "face": "(100)", "contact": "Cr2AlC"}, "method": "Our DFT code. The contact is strained by up to 7% to fit the semiconductor's face, in up to eight orientations. For each, the learned potential PET-MAD searches where the two crystals end and how their outer atoms lie. Cells are ranked by its interface energy plus its energy for straining 1 nm of the contact. The lowest four, of those within 0.4 J/m² of the lowest, are relaxed in r²SCAN with PAW at 480 eV. Each alternates semiconductor and contact, with no vacuum and two interfaces, which are searched separately. Unless the face is polar, its barrier is the mean of the two. The electrostatic potential in the semiconductor's middle places the bulk's HSE06 band edges against r²SCAN's Fermi level, and the result is the mean over the cells. A cell's k-mesh is shifted to leave out the zone's centre and its other high-symmetry points, so that r²SCAN's narrow gap holds the Fermi level back less. VASP supplied the edges' small steps from the k-mesh to the true extrema, and the valence edge's rise by spin–orbit coupling.", "check_against_measurements": {"summary": "This method failed its comparison with measurements on such contacts. Against published electron barriers of 28 contacts on ZnO and β-Ga₂O₃, it was 0.57 eV off (root mean square), and 0.28 eV too low on average. The difference between two contacts was 0.75 eV off, which is worse than the 0.25 eV of predicting none, as it makes barriers vary with the metal far more than measured ones do. Compounds and interface energies are unchecked. That comparison came before the search was made to favour stoichiometric faces, and a rerun of most of its cases was still worse than predicting none. The calculated gaps of ZnO and β-Ga₂O₃ are only 2.50 and 4.19 eV, against a measured 3.35 (as quoted in Allen's thesis, University of Canterbury, 2008) and 4.88 (as quoted by Mock et al., Physical Review B 96, 245205, 2017), so hole barriers are probably too low. So these values are this method's, and aren't known to be a real contact's.", "properties": {}}, "no_result": "1 of its 1 cells gave no result, as their electrons didn't reach self-consistency, their distances or energies were impossible, or their runs were lost.", "run_times": ["structure search with the learned potential PET-MAD (272 atoms): 2,765 s on 16 vCPUs (AMD EPYC)."]}